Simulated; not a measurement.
{"formula": "Rh2SbAs", "space_group": "Pmn2_1", "property": "band gap", "method": {"name": "HSE06, without phonons or spin–orbit coupling, but for the values that name the coupling", "program": "dft", "known_error": "In our tests HSE06 closed several narrow gaps, of up to 0.3 eV, and an optical one of 0.75 eV. A zero can also be false where the real crystal has a lower symmetry."}, "structure": {"cell": {"a": 3.715, "b": 5.92, "c": 6.221}, "sites": [["Rh", "2a", 0, 0.2303, 0], ["Rh", "2a", 0, 0.7628, 0.109], ["Sb", "2a", 0, 0.5513, 0.7173], ["As", "2a", 0, 0.0534, 0.391]], "relaxed_in": "r²SCAN", "starting_structure": "a calculated one from the Open Quantum Materials Database"}, "values": {"band_gap_eV": 0.0, "band_gap_with_spin_orbit_eV": 0.0}, "ground_state": {"method": "r²SCAN", "program": "dft", "energy_above_hull_meV_per_atom": 35, "band_gap_eV": 0.0, "band_gap_with_spin_orbit_eV": 0.0, "magnetic_order": "none"}, "notes_on_the_results": {"notes": ["When HSE06 is made self-consistent with spin–orbit coupling, there is still no gap."]}, "run_times": {"this_property": ["HSE06 single point with band energies (8 atoms, 128 k-points, bands at 9 k-points): 40 s on 16 vCPUs (AMD EPYC).", "r²SCAN+SOC single point with band energies (8 atoms, 192 k-points, with a search for the band edges over many further k-points): 22 s on 16 vCPUs (Intel Xeon).", "HSE06+SOC single point with band energies (8 atoms, 128 k-points, bands at 3 k-points): 3.0 min on 32 vCPUs (AMD EPYC).", "Together these used 1.9 vCPU-hours."]}}